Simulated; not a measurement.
{"formula": "La6Zn5Ge", "space_group": "Cmmm", "property": "orbital make-up of the electronic states", "method": {"name": "r²SCAN, with Löwdin's projections of the states", "program": "our DFT code", "known_error": "In our tests on 61 crystals, our DFT code and VASP agreed within 0.05 eV on a centre and 1 point on a share nine times in ten, but another choice of orbitals often changes a share by 10 to 60% of itself, and typically moves a centre by 0.1 eV, or by 0.3 for an early metal's d and 0.7 for a metal's p."}, "notes": ["Our DFT code projects the states on free atoms' orbitals, made orthogonal by Löwdin's method, and our own script averages over energy, so counts and shares are approximate.", "A shell's centre is the mean energy of the middle 80% of its filled states, over all its element's atoms, and its marks are the means around their 10% and 90% points. Its count includes its share of the bonds, so a formally empty shell has one too.", "In our tests against measurement (in arXiv:1505.05245 and arXiv:2007.11150), r²SCAN put the d states of Zn and Cd 1.6 to 3.2 eV too high.", "Energies are from the Fermi level, and states are counted down to −12 eV, or −17 for La 5d, Zn 3d, Ge 4s and Ge 4p. A shell may have gaps between its marks, so its centre is a mean and needn't be a level. Weight in a distant band can pull a mark far out, and the centre too.", "Densities of states are of both spins, and are converged to about 5%, except beside narrow peaks and in dips. Those at the Fermi level are averaged over about 0.1 eV, so beside a steep edge they take in its tail.", "The rest of the states lies in shells that aren't named, such as most elements' outer s, or in no orbital, as between the atoms. Most metals' empty p shells aren't projected on, so their neighbours' counts and shares take in part of that weight.", "The d shell of La is wide enough to take in part of the neighbours' states, so its weight in the filled states and at the Fermi level can be too high.", "The f shell of La is empty in the free atom, so its count is mixed in from other states, and its weight in the filled states and at the Fermi level depends much on the projection."], "values": {"filled_shells": {"La 5d": {"electrons_per_atom": 2.5, "centre_eV": -1.64, "lower_mark_eV": -4.7, "upper_mark_eV": -0.2}, "La 4f": {"electrons_per_atom": 0.2, "centre_eV": -0.97, "lower_mark_eV": -3.8, "upper_mark_eV": -0.1}, "Zn 3d": {"electrons_per_atom": 9.9, "centre_eV": -7.18, "lower_mark_eV": -7.3, "upper_mark_eV": -7.1}, "Ge 4s": {"electrons_per_atom": 1.4, "centre_eV": -8.04, "lower_mark_eV": -8.2, "upper_mark_eV": -6.6}, "Ge 4p": {"electrons_per_atom": 2.9, "centre_eV": -1.77, "lower_mark_eV": -2.9, "upper_mark_eV": -0.5}}, "states_at_the_fermi_level_per_eV_per_atom": 0.93, "mean_states_per_eV_per_atom_in_ranges_from_the_fermi_level": {"−1.5 to 0 eV": 0.77, "−0.3 to 0 eV": 0.96, "0 to 0.3 eV": 0.9, "0 to 1.5 eV": 1.02}, "shares_at_the_fermi_level_percent": {"La 5d": 71, "La 4f": 7, "Ge 4p": 4, "Zn 3d": 1, "the rest": 17}, "states_at_the_fermi_level_per_eV_per_atom_of_its_element": {"La 5d": 1.32, "La 4f": 0.13, "Zn 3d": 0.016, "Ge 4s": 0.032, "Ge 4p": 0.47}}, "structure": {"cell": {"a": 5.295, "b": 15.983, "c": 7.513}, "sites": [["La", "4k", 0, 0, 0.2599], ["La", "8n", 0, 0.3367, 0.2495], ["Zn", "2b", 0.5, 0, 0], ["Zn", "4i", 0, 0.1681, 0], ["Zn", "4j", 0, 0.1788, 0.5], ["Ge", "2c", 0.5, 0, 0.5]], "relaxed_in": "r²SCAN", "starting_structure": "a calculated one from the Alexandria database"}, "ground_state": {"method": "r²SCAN", "program": "our DFT code", "energy_above_hull_meV_per_atom": 40, "magnetic_order": "none"}, "notes_on_the_results": {"notes": ["Within 1.5 eV of the Fermi level the density of states, per eV and atom and averaged over about 0.1 eV, is highest (1.83) at +1.20 eV. Within 1.5 eV of the Fermi level it is lowest (0.30) at +0.55 eV."]}, "run_times": {"this_property": ["Our DFT code, r²SCAN single point with density of states (12 atoms, 245 k-points, 1,521-point k-mesh for the density of states): 55 s on 16 vCPUs (AMD EPYC)."]}}